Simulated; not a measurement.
{"formula": "RbMnSnBr5", "space_group": "C2/c", "property": "effective masses", "method": {"name": "r²SCAN+U+rVV10 without spin–orbit coupling or phonons, as the bare bands' conductivity masses, averaged over each edge's carriers at 300 K", "program": "The DFT code and BoltzTraP2 26.3.1", "known_error": "We have no test on magnets, whose masses depend strongly on the functional and the U."}, "notes": ["A carrier's mass is the harmonic mean over directions.", "The distance to the next band is the least at one k-point, among the states within 0.1 eV of the edge.", "Spin–orbit coupling on its heavy atoms can change the masses markedly.", "The moments are held in their order, which a real crystal may have lost at 300 K. Another order, even of nearly the same energy, can halve or double a heavy mass.", "These masses can depend strongly on the U, and with the same U two codes differed by a quarter in one of our tests. Real carriers in such a crystal may hop as small polarons, which are left out.", "Coordinates of k are in the reciprocal axes of the conventional cell.", "The remaining notes are on the crystal's structure and ground state.", "In our tests on five chlorides and bromides, the gap in r²SCAN with a U was up to 1.5 eV too narrow.", "r²SCAN+U+rVV10 can choose the wrong magnetic order, or give one to a crystal that really has none."], "values": {"electron_mass_mₑ": 1.8, "electron_masses_by_direction_mₑ": {"at 11° from c": 1.6, "along b": 1.8, "at 11° from the normal to the bc plane": 2.0}, "electron_density_of_states_mass_mₑ": 1.7, "effective_density_of_conduction_states_at_300_K_per_cm3": 5.4e+19, "conduction_bottom_at": "Γ", "distance_to_the_next_conduction_band_of_its_spin_eV": 0.21, "hole_mass_mₑ": 1.2, "hole_masses_by_direction_mₑ": {"at 3° from c": 0.48, "along b": 3.2, "at 3° from the normal to the bc plane": 6.6}, "hole_density_of_states_mass_mₑ": 1.7, "effective_density_of_valence_states_at_300_K_per_cm3": 5.7e+19, "valence_top_at": "zone-boundary point k = (0, 1, 0)", "distance_to_the_next_valence_band_of_its_spin_eV": 0.48}, "structure": {"cell": {"a": 9.472, "b": 12.869, "c": 10.282, "beta": 113.13}, "sites": [["Rb", "4e", 0, 0.3557, 0.25], ["Mn", "4e", 0, 0.6845, 0.25], ["Sn", "4a", 0, 0, 0], ["Br", "4e", 0, 0.0964, 0.25], ["Br", "8f", 0.1257, 0.2099, 0.6204], ["Br", "8f", 0.1773, 0.4286, 0.9494]], "relaxed_in": "r²SCAN+U+rVV10 (U = 1.7 eV on Mn)", "starting_structure": "a calculated one from the Alexandria database"}, "ground_state": {"method": "r²SCAN+U+rVV10", "program": "dft", "energy_above_hull_meV_per_atom": 77, "magnetic_order": "antiferromagnetic"}, "run_times": {"this_property": ["r²SCAN+U+rVV10 single point with band energies, 5 runs (16 atoms, 84 k-points, spin-polarised): from 65 s (bands at 33 k-points) to 4.5 min (bands at 320 k-points) on 16 vCPUs (Intel Xeon), summing to 15 min.", "BoltzTraP2, band interpolation and Boltzmann transport (16 atoms, 10 bands, 492 irreducible k-points): 5 s on 4 vCPUs (AMD EPYC).", "Together these used 4.0 vCPU-hours."]}}